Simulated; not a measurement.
{"formula": "Ca3CeV4O12", "space_group": "Pm", "property": "orbital make-up of the electronic states", "method": {"name": "r²SCAN+U (U = 1 eV on Ce and 1 eV on V), with Löwdin's projections of the states", "program": "dft", "known_error": "We haven't tested it with a U on an f shell, and without a U another choice of orbitals often changes a share by 10 to 60% of itself, and typically moves a centre by 0.1 eV, or by 0.3 for an early metal's d and 0.7 for a metal's p."}, "notes": ["The DFT code projects the states on free atoms' orbitals, made orthogonal by Löwdin's method, and our own script averages over energy, so counts and shares are approximate.", "A shell's centre is the mean energy of the middle 80% of its filled states, over all its element's atoms, and its marks are the means around their 10% and 90% points. Its count includes its share of the bonds, so a formally empty shell has one too.", "What a shell has below the lowest energy that is counted, as in the 2s bands of N, O and F, is left out, so its count can be short.", "Energies are from the Fermi level, and states are counted down to −12 eV. A shell may have gaps between its marks, so its centre is a mean and needn't be a level. Weight in a distant band can pull a mark far out, and the centre too.", "The U lowers the filled states of the shell that it acts on and raises the empty ones, so these figures depend on its size.", "Densities of states are of both spins, and are converged to about 5%, except beside narrow peaks and in dips. Those at the Fermi level are averaged over about 0.1 eV, so beside a steep edge they take in its tail.", "The rest of the states lies in shells that aren't named, such as most elements' outer s, or in no orbital, as between the atoms. Most metals' empty p shells aren't projected on, so their neighbours' counts and shares take in part of that weight.", "The empty d shell of Ca is projected on for the shares, and not for the counts.", "The d shells of Ca and Ce are wide enough to take in part of the neighbours' states, so their weight in the filled states and at the Fermi level can be too high.", "These states are calculated without spin–orbit coupling, which would split Ce 4f.", "The remaining notes are on the crystal's structure and ground state.", "r²SCAN+U can choose the wrong magnetic order, or give one to a crystal that really has none."], "caution": "The crystal's structure or ground state is in some doubt; see the notes after the results.", "values": {"filled_shells": {"Ce 5d": {"electrons_per_atom": 1.2, "centre_eV": -5.14, "lower_mark_eV": -6.6, "upper_mark_eV": -3.1}, "Ce 4f": {"electrons_per_atom": 1.1, "centre_eV": -0.74, "lower_mark_eV": -4.2, "upper_mark_eV": 0.0}, "V 3d": {"electrons_per_atom": 3.0, "centre_eV": -4.07, "lower_mark_eV": -6.5, "upper_mark_eV": -0.7}, "O 2p": {"electrons_per_atom": 5.0, "centre_eV": -4.54, "lower_mark_eV": -6.4, "upper_mark_eV": -2.8}}, "states_at_the_fermi_level_per_eV_per_atom": 0.18, "mean_states_per_eV_per_atom_in_ranges_from_the_fermi_level": {"−1.5 to 0 eV": 0.2, "−0.3 to 0 eV": 0.22, "0 to 0.3 eV": 0.15, "0 to 1.5 eV": 0.26}, "shares_at_the_fermi_level_percent": {"V 3d": 43, "Ce 4f": 43, "O 2p": 12, "Ca 3d": 1, "the rest": 1}, "states_at_the_fermi_level_per_eV_per_atom_of_its_element": {"Ca 3d": 0.006, "Ce 5d": 0.015, "Ce 4f": 1.5, "V 3d": 0.38, "O 2p": 0.036}}, "structure": {"cell": {"a": 5.319, "b": 7.703, "c": 5.395, "beta": 90.1}, "sites": [["Ca", "1a", 0, 0, 0], ["Ca", "1a", 0.491, 0, 0.504], ["Ca", "1b", 0.5026, 0.5, 0.5823], ["Ce", "1b", 0.99, 0.5, 0.0798], ["V", "2c", 0.4946, 0.2449, 0.0426], ["V", "2c", 0.9973, 0.2456, 0.5425], ["O", "1a", 0.5682, 0, 0.0623], ["O", "1a", 0.9222, 0, 0.5547], ["O", "1b", 0.069, 0.5, 0.5306], ["O", "1b", 0.4281, 0.5, 0.0239], ["O", "2c", 0.2112, 0.2161, 0.2452], ["O", "2c", 0.275, 0.213, 0.7491], ["O", "2c", 0.7156, 0.2897, 0.3343], ["O", "2c", 0.7775, 0.2832, 0.8354]], "relaxed_in": "r²SCAN+U (U = 1 eV on Ce and 1 eV on V)", "starting_structure": "a guess, made by putting other elements into another crystal's structure, and relaxing or resizing it with learned potentials"}, "ground_state": {"method": "r²SCAN+U", "program": "dft", "energy_above_hull_meV_per_atom": 0, "magnetic_order": "ferrimagnetic", "kind_of_order_is_decided_in_this_method": false}, "notes_on_the_results": {"notes": ["Within 1.5 eV of the Fermi level the density of states, per eV and atom and averaged over about 0.1 eV, is highest (0.89) at +0.75 eV. It stays above half of that from +0.63 to +0.88 eV. Unaveraged, it is under 0.002, as in a gap or a very light band, from about −2.48 to −1.18 eV.", "The remaining notes are on the crystal's structure and ground state.", "The magnetic order is undecided, since most of the net moment is that of Ce spins, alone or in chains or layers, on which the other spins' couplings largely cancel, and no order was obtained that differs only in that these alternate.", "Against the structure on which the magnetic orders were first compared, the lowest one's relaxation strains the crystal by up to 1.3% and shifts atoms by up to 0.09 Å.", "The electrons with a U may settle in several states, and this is the lowest that a search found in this cell.", "The crystal comes out as a metal with its U, which suits insulators: a U favours moments, and an order of charges or orbitals that would open a gap can be missed."]}, "run_times": {"this_property": ["r²SCAN+U single point with density of states, 2 runs (20 atoms, 245 k-points, 1,404-point k-mesh for the density of states, spin-polarised): 13 to 22 min each on 16 vCPUs (Intel Xeon).", "Of these, the runs added for the analysis of the shells (methods run: r²SCAN+U) used 5.9 vCPU-hours.", "Of these, the runs added for the analysis of the Fermi level (methods run: r²SCAN+U) used 3.5 vCPU-hours.", "A calculation may also rest on runs that weren't added for it."]}}